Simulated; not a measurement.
{"molecule": "AlHMe2", "what": "The cross section and rate for the ionisation of hydridodimethylaluminium (DMAH) by electrons, with its polarisability, in the gas", "formula": "C2H7Al", "ligands": {"Me": "methyl"}, "about": "Each species is calculated as one molecule in vacuum, in its lowest form found. Molecules are chosen to fill series, and some have never been made.", "series": ["The ions of MHMe2, in the gas", "The ions of AlMe2X, in the gas", "The ions of AlHX2, in the gas", "The ions of AlH₃₋ₙMeₙ, in the gas", "The ions of AlHMeₙ, in the gas"], "method": {"structure": "The lowest form found of the neutral, a singlet, from starts that the learned potential OrbMol-v2 proposed. It was relaxed in ωB97X-D3(BJ), in PySCF.", "cross_section": "The binary-encounter-Bethe (BEB) model of Kim and Rudd (Phys. Rev. A 50, 3954), a formula with no fitted constant, on the binding and kinetic energies of Hartree–Fock orbitals from PySCF 2.15.1. Those are in def2-TZVP. The level with the largest share (98%) of the orbital that ωB97X-D3(BJ)'s ion lacks is moved to ωB97M-V's vertical ionisation energy, as is any that lies above that, and the others keep Hartree–Fock's energies, which are often too deep. The rates depend strongly on those levels, so they're rougher than the peak. It's the total over all the ions that a collision gives, but leaves out excitation followed by autoionisation. Orbitals of like energies are listed together. Atoms beyond Ne have that basis uncontracted, and SBKJC core potentials, after Huo and Kim (Chem. Phys. Lett. 319, 576). Ionisation from those cores is left out.", "on_G₀W₀'s_levels": "The same sum, on ωB97X-D3(BJ)'s orbitals in that basis, with their binding energies from PySCF's G₀W₀ (density-fitted, by analytic continuation), and with no level moved. Each estimates a band of the photoelectron spectrum, without spin–orbit coupling, though beyond about 20 eV a real band often breaks up into satellites. Levels that DFT puts deeper than 40 eV only keep DFT's energies, and are marked so. A level's make-up is Löwdin's, in the free atoms' orbitals.", "dipole_and_polarisability": "ωB97M-V without its VV10 term, in PySCF, with all electrons in x2c-TZVPPall and diffuse functions. The polarisability is the electronic part alone, from the dipole in small static fields."}, "checks_against_measurements": ["On 13 measured peak cross sections of main-group molecules (etchants, CO2 and halides of Si, Ga, Ge and Sn), BEB on Hartree–Fock's levels is off by a mean of 1.54 Å² (20.6%), and it misses the limits that were set beforehand (20% in values, 50% in their differences, and 85% of those with the right sign). Its mean signed error is -9.8%, and its largest is 3.71 Å². Its differences between related molecules are 38% off, and 10 of the 11 that are clearly not zero have the right sign. On those 13, BEB on G₀W₀'s levels is off by 22.7%, and misses the limits too. On 7 more (alcohols, oxides of nitrogen and C2H2), which are too few to judge, the two are off by 12.5% and 20.6%, or 16.1% and 19.5% with a rough value for SiMe4.", "The rates, and the cross sections away from the peak, aren't checked.", "On 240 measured photoelectron bands up to 20 eV, of 50 small closed-shell molecules with no metal (matched in order), G₀W₀ is off by a mean of 0.24 eV (1.6%) and at most 1.0 eV, which passes the limit of 3% that was set beforehand. On 58 measured first bands of closed shells, many with heavy atoms, G₀W₀ is off by a mean of 0.15 eV (1.3%) and at most 0.5 eV, which passes the limit of 3% that was set beforehand. Radicals' aren't checked.", "On 16 measured polarisabilities (of hydrides, halides, three metallocenes and OsO4), ωB97M-V is off by a mean of 0.31 Å³ (3.6%), which passes the limit of 6% that was set beforehand, as do its trends. It had no case like this one, so this counts as unchecked."], "vertical_ionisation_energy_eV": {"ωB97M-V": 10.07, "PBE0-D3(BJ)": 9.83, "r²SCAN-D4": 9.71, "B2GP-PLYP-D3(BJ)": 10.02, "CCSD(T)": 10.18}, "Hartree–Fock_orbitals_[binding_eV,kinetic_eV,electrons]": [[10.8, 27.1, 2, "moved to the ionisation energy"], [11.0, 19.1, 2], [14.4, 17.3, 2], [14.5, 24.4, 6], [14.8, 23.3, 2], [24.9, 31.9, 4], [304.4, 435.9, 4]], "BEB_cross_section_Å²": {"12 eV": 0.412, "15 eV": 1.36, "20 eV": 3.9, "30 eV": 7.09, "50 eV": 9.37, "70 eV": 9.64, "100 eV": 9.14, "200 eV": 6.95, "500 eV": 3.94, "1000 eV": 2.36}, "its_peak": {"eV": 66, "Å²": 9.65}, "BEB_rate_coefficient_for_Maxwellian_electrons_m³_per_s": {"kT = 2 eV": {"value": 2.3e-16, "with_the_methods'_highest_and_lowest_ionisation_energies": [2.2e-16, 2.6e-16]}, "kT = 3 eV": {"value": 2e-15, "with_the_methods'_highest_and_lowest_ionisation_energies": [2e-15, 2.2e-15]}, "kT = 5 eV": {"value": 1.4e-14, "with_the_methods'_highest_and_lowest_ionisation_energies": [1.3e-14, 1.4e-14]}, "kT = 10 eV": {"value": 7.1e-14, "with_the_methods'_highest_and_lowest_ionisation_energies": [7e-14, 7.2e-14]}}, "on_G₀W₀'s_levels": {"G₀W₀_levels_[binding_eV,kinetic_eV,electrons,make-up]": [[10.3, 27.8, 2, "77% C 2p"], [10.7, 19.5, 2, "45% H 1s, 32% C 2p"], [13.8, 18.0, 2, "49% C 2p, 26% H 1s"], [13.9, 25.2, 6, "58% C 2p, 37% H 1s"], [14.2, 21.8, 2, "52% C 2p, 36% H 1s"], [22.0, 32.6, 4, "51% C 2s, 39% H 1s"], [278.6, 435.5, 4, "99% C 1s", "DFT's"]], "BEB_cross_section_Å²": {"12 eV": 0.418, "15 eV": 1.61, "20 eV": 4.28, "30 eV": 7.69, "50 eV": 10.0, "70 eV": 10.3, "100 eV": 9.68, "200 eV": 7.34, "500 eV": 4.15, "1000 eV": 2.48}, "its_peak": {"eV": 64, "Å²": 10.3}, "BEB_rate_coefficient_for_Maxwellian_electrons_m³_per_s": {"kT = 2 eV": 2.5e-16, "kT = 3 eV": 2.2e-15, "kT = 5 eV": 1.5e-14, "kT = 10 eV": 7.7e-14}, "agreement": "Its first level, at 10.35 eV, is 3% above ωB97M-V's vertical ionisation energy. Its peak is 6% above that on Hartree–Fock's levels, and its rate at kT = 3 eV is 9% above theirs."}, "in_ωB97M-V": {"dipole_moment_D": 0.64, "mean_polarisability_Å³": 8.17}, "atoms_in_ωB97X-D3(BJ)_Å": "Al 0.000 0.000 0.000; H -1.109 -0.931 -0.659; C -0.499 1.123 1.521; H -1.405 1.702 1.310; H 0.289 1.822 1.815; H -0.732 0.502 2.394; C 1.817 0.019 -0.720; H 2.567 0.041 0.077; H 2.034 -0.832 -1.371; H 1.974 0.928 -1.314", "run_times": ["ωB97X-D3(BJ) relaxations of a neutral species, with its vibrations, and its single points in four functionals and with spin–orbit coupling, and its ions at that structure, its Hartree–Fock orbitals and its dipole in small fields, in PySCF (10 atoms): 324 s on 4 vCPUs (AMD EPYC).", "ωB97X-D3(BJ) single points of a neutral and its cation, with the neutral's Hartree–Fock orbitals and G0W0 levels, in PySCF (10 atoms): 34 s on 4 vCPUs (Intel Xeon)."]}